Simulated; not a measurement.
{"formula": "La2Pd4Sb3As", "space_group": "P-4m2", "property": "Mössbauer parameters", "of": {"nucleus": "121Sb"}, "method": {"name": "r²SCAN", "program": "dft", "known_error": "In our tests its isomer shifts missed 16 measured ones by 0.5 mm/s on average, and its quadrupole couplings missed 83 measured ones of various elements, three of them Sb's, by 10% in the median."}, "notes": ["The parameters are for atoms at rest. Velocities are for the γ ray of 37.13 keV. The coupling is eQVzz, for the ground level's tabulated quadrupole moment Q of −543 mb (Stone, IAEA, INDC(NDS)-0833, 2021). A site's number counts its element's sites in the structure's order.", "The isomer shift is against InSb, from the density at the nucleus by a straight line that is fitted to the measured shifts of 16 sites. In our tests that line put InSb itself at +0.47 mm/s, and not at zero. How well it ranks similar crystals hasn't been tested.", "Spin–orbit coupling is left out, which can move the gradients at and beside Sb. In our tests it moved some heavy elements' by next to nothing, and Bi's in Bi₂Se₃ by over half."], "caution": "Some of these results are doubtful; see the notes after them.", "structure": {"cell": {"a": 4.645, "c": 10.288}, "sites": [["La", "2g", 0, 0.5, 0.2527], ["Pd", "1a", 0, 0, 0], ["Pd", "1b", 0.5, 0.5, 0], ["Pd", "2g", 0, 0.5, 0.6147], ["Sb", "1c", 0.5, 0.5, 0.5], ["Sb", "2g", 0, 0.5, 0.8687], ["As", "1d", 0, 0, 0.5]], "relaxed_in": "r²SCAN", "starting_structure": "a calculated one from the Alexandria database"}, "values": {"sites": {"Sb1": {"isomer_shift_mm_per_s": 0.17, "quadrupole_coupling_mm_per_s": 7.19, "Vzz_1e21_V_per_m2": -16.4, "asymmetry": 0, "Vzz_axis": "along c"}, "Sb2": {"isomer_shift_mm_per_s": 1.72, "quadrupole_coupling_mm_per_s": -1.0, "Vzz_1e21_V_per_m2": 2.28, "asymmetry": 0.09, "Vzz_axis": "along c (towards a neighbouring Pd)"}}, "mean_isomer_shift_mm_per_s": 1.2}, "ground_state": {"method": "r²SCAN", "program": "dft", "energy_above_hull_meV_per_atom": 15, "magnetic_order": "none"}, "notes_on_the_results": {"notes": ["At Sb2, a coarser mesh of k-points changes the quadrupole coupling by 0.06 mm/s.", "By Löwdin's projections, Sb1's valence shell holds 1.58 s and 3.42 p electrons, of which the p orbital along the axis of Vzz holds 1.27 electrons, and the two across it 1.08 each on average; Sb2's valence shell holds 1.54 s and 3.62 p electrons, of which the p orbital along the axis of Vzz holds 1.18 electrons, and the two across it 1.22 each on average. These counts move charge from anions to cations, so they compare only between sites with like neighbours, and to about 0.03 electron. In our tests an imbalance of under 0.2 electron followed the gradient poorly. In a few test crystals an s electron was worth about −19 mm/s of shift, and a p electron +1."]}, "run_times": {"this_property": ["r²SCAN single point with electric field gradients (10 atoms, 1,800 k-points): 42 s on 16 vCPUs (AMD EPYC).", "r²SCAN single point with electric field gradients (10 atoms, 800 k-points): 68 s on 4 vCPUs (AMD EPYC).", "r²SCAN single point (10 atoms, 384 k-points): 48 s on 4 vCPUs (AMD EPYC).", "Together these used 19 vCPU-minutes."]}}